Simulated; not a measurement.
{"formula": "C7H2ClF3O2", "space_group": "P2_1/c", "property": "electric field gradients and quadrupole couplings", "method": {"name": "r²SCAN+rVV10", "program": "dft", "known_error": "In our tests on 74 crystals, 83 quadrupole couplings of various elements lay typically 10% from the measured ones, and within 25% four times in five, though small ones can be far off."}, "notes": ["The gradients are for atoms at rest. Vzz is the tensor's principal value of largest size. A coupling is the size of eQVzz/h, for the isotope's tabulated quadrupole moment Q (Stone, IAEA, INDC(NDS)-0833, 2021). A site's number counts its element's sites in the structure's order.", "Our tests had no ²H. Where water or a CH₃, NH₃ or NH₄ group turns, a measured coupling is an average, and can be far smaller.", "The remaining notes are on the crystal's structure and ground state.", "In a crystal of molecules, the gap in r²SCAN+rVV10 was typically 35 to 45% narrower than by G₀W₀ in our tests."], "caution": "Some of these results are doubtful; see the notes after them.", "values": {"sites": {"C1": {"Vzz_1e21_V_per_m2": 4.0, "asymmetry": 0.76}, "C2": {"Vzz_1e21_V_per_m2": 3.67, "asymmetry": 0.88}, "C3": {"Vzz_1e21_V_per_m2": 2.59, "asymmetry": 0.26}, "C4": {"Vzz_1e21_V_per_m2": 2.73, "asymmetry": 0.6}, "C5": {"Vzz_1e21_V_per_m2": 1.02, "asymmetry": 0.89}, "C6": {"Vzz_1e21_V_per_m2": 3.59, "asymmetry": 0.95}, "C7": {"Vzz_1e21_V_per_m2": 3.4, "asymmetry": 0.7}, "H1": {"Vzz_1e21_V_per_m2": 2.82, "asymmetry": 0.04, "isotope": "2H", "quadrupole_coupling_size_MHz": 0.195, "highest_NQR_line_MHz": 0.148}, "H2": {"Vzz_1e21_V_per_m2": 2.25, "asymmetry": 0.16, "isotope": "2H", "quadrupole_coupling_size_MHz": 0.155, "highest_NQR_line_MHz": 0.123}, "O1": {"Vzz_1e21_V_per_m2": -13.1, "asymmetry": 0.37, "isotope": "17O", "quadrupole_coupling_size_MHz": 8.14, "highest_NQR_line_MHz": 2.38}, "O2": {"Vzz_1e21_V_per_m2": 12.5, "asymmetry": 0.12, "isotope": "17O", "quadrupole_coupling_size_MHz": 7.76, "highest_NQR_line_MHz": 2.32}, "Cl": {"Vzz_1e21_V_per_m2": 38.8, "asymmetry": 0.13, "Vzz_axis": "towards a neighbouring C", "isotope": "35Cl", "quadrupole_coupling_size_MHz": 76.6, "highest_NQR_line_MHz": 38.4}, "F1": {"Vzz_1e21_V_per_m2": 28.1, "asymmetry": 0.2}, "F2": {"Vzz_1e21_V_per_m2": 28.5, "asymmetry": 0.15}, "F3": {"Vzz_1e21_V_per_m2": 28.4, "asymmetry": 0.23}}}, "structure": {"cell": {"a": 4.306, "b": 13.509, "c": 12.211, "beta": 106}, "sites": [["C", "4e", 0.0848, 0.2349, 0.271], ["C", "4e", 0.1415, 0.1379, 0.2438], ["C", "4e", 0.168, 0.1874, 0.7126], ["C", "4e", 0.2845, 0.1181, 0.1572], ["C", "4e", 0.3151, 0.2049, 0.6255], ["C", "4e", 0.372, 0.1976, 0.099], ["C", "4e", 0.3987, 0.1167, 0.5673], ["H", "4e", 0.1198, 0.112, 0.7329], ["H", "4e", 0.3815, 0.5666, 0.0354], ["O", "4e", 0.31, 0.0342, 0.5885], ["O", "4e", 0.4287, 0.6328, 0.0041], ["Cl", "4e", 0.3463, -0.0014, 0.1228], ["F", "4e", 0.0527, 0.0644, 0.3003], ["F", "4e", 0.0588, 0.7504, 0.6462], ["F", "4e", 0.5117, 0.1765, 0.0173]], "relaxed_in": "r²SCAN+rVV10", "starting_structure": "a measured one from the Crystallography Open Database"}, "ground_state": {"method": "r²SCAN+rVV10", "program": "dft", "energy_above_hull_meV_per_atom": 233, "magnetic_order": "none"}, "notes_on_the_results": {"notes": ["Among the atoms of Cl, Vzz lies along 2 different directions.", "By Löwdin's projections, Cl's p orbital along the axis of Vzz holds 1.23 electrons, and the two across it 1.93 each on average. These counts move charge from anions to cations, so they compare only between sites with like neighbours, and to about 0.03 electron. In our tests such counts followed large changes of a gradient, but not always those of about 10%.", "Where the asymmetry is near 1, Vzz's sign and axis say little.", "The remaining notes are on the crystal's structure and ground state.", "Its volume ends 9% smaller than in the measured structure from which it began. The calculation leaves out thermal and zero-point expansion."]}, "run_times": {"this_property": ["r²SCAN+rVV10 single point with electric field gradients (60 atoms, 56 k-points): 34 s on 16 vCPUs (Intel Xeon).", "r²SCAN+rVV10 single point (60 atoms, 56 k-points): 22 s on 16 vCPUs (AMD EPYC).", "Together these used 15 vCPU-minutes."]}}